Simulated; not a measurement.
{"formula": "La4Zn3Sn", "space_group": "R-3m", "property": "relaxed structure and formation energy", "method": {"name": "r²SCAN", "program": "dft", "known_error": "On alloys and other crystals with few anions or none in our tests, it missed measured formation enthalpies by 0.05 eV per atom and volumes by 1.5% on average. Its competing phases and elements may have used any of our builds. Put on one zero, their energies agreed within 0.13 meV per atom in nine of ten, but about one magnetic run in fifty ended in another state."}, "notes": ["A learned potential took the relaxation's first steps, and DFT finished it. No distortion of lower symmetry was looked for, except any that an order of spins or orbitals brings, so the crystal may be unstable against one.", "The values with spin–orbit coupling rest on a further run, with no atom moved. All the others leave it out.", "The hull is built from a list of measured and predicted phases of these elements, in the same method. Most of those were relaxed by a learned potential and then loosely by DFT, which in a few left the potential's cell as it was.", "The states at the Fermi level are averaged over about 0.1 eV.", "A label such as La1 counts that element's sites, in the structure's order.", "The formation energy is relative to double hcp La, hcp Zn and grey Sn.", "Our list of phases has no other structure of this formula, so none was compared.", "r²SCAN puts grey tin, the reference for Sn, about 0.1 eV per atom too far below white tin, the metal (against the real difference in Mehl et al., arXiv:2010.07168). So a metal's formation energy can be about 0.1 eV too high for each Sn atom, as our fit to measured intermetallics also finds, with a wide scatter. That changes its energy above the hull only where elemental Sn is a competing phase."], "structure": {"cell": {"a": 5.373, "c": 26.734}, "sites": [["La", "6c", 0, 0, 0.121], ["La", "6c", 0, 0, 0.3704], ["Zn", "3a", 0, 0, 0], ["Zn", "6c", 0, 0, 0.2537], ["Sn", "3b", 0, 0, 0.5]], "relaxed_in": "r²SCAN", "before_relaxation": {"source": "a calculated one from the Alexandria database", "space_group": "R-3m", "cell": {"a": 5.378, "c": 26.649}, "sites": [["La", "6c", 0, 0, 0.1217], ["La", "6c", 0, 0, 0.371], ["Zn", "3a", 0, 0, 0], ["Zn", "6c", 0, 0, 0.2524], ["Sn", "3b", 0, 0, 0.5]]}}, "values": {"formation_energy_eV_per_atom": -0.461, "energy_above_hull_meV_per_atom": 53, "cohesive_energy_eV_per_atom": 3.39, "band_gap_eV": 0.0, "states_at_fermi_level_per_eV_per_atom": 1.07, "unenhanced_sommerfeld_coefficient_mJ_per_K2_per_mol_of_atoms": 2.52, "density_g_per_cm3": 6.49, "volume_Å3_per_atom": 27.84, "magnetic_order": "none", "formation_energy_with_spin_orbit_eV_per_atom": -0.462, "band_gap_with_spin_orbit_eV": 0.0, "states_at_fermi_level_with_spin_orbit_per_eV_per_atom": 1.08, "dimensions_of_bonding": 3, "is_polar": false, "nearest_neighbours_Å": {"La–Zn": 3.12, "La–Sn": 3.33}, "neighbours": {"La1": "5 Zn (1 at 3.24, 3 at 3.29 and 1 at 3.55 Å), 3 Sn at 3.33 Å and 6 La (3 at 3.83 and 3 at 3.95 Å)", "La2": "7 Zn (1 at 3.12, 3 at 3.26 and 3 at 3.30 Å), 1 Sn at 3.46 Å and 6 La (3 at 3.68 and 3 at 3.83 Å)", "Zn1": "8 La (2 at 3.24 and 6 at 3.26 Å) [cube]", "Zn2": "8 La at 3.12 to 3.55 Å", "Sn": "8 La (6 at 3.33 and 2 at 3.46 Å)"}, "shortest_distances_of_other_pairs_Å": {"Zn–Zn": 3.76, "Zn–Sn": 3.88}, "lowest_mixture_of_other_formulas": [{"formula": "LaZn", "space_group": "Pm-3m", "share_of_atoms": 0.417, "formation_energy_eV_per_atom": -0.329, "structure_is_from": "the Materials Project"}, {"formula": "La5Sn3", "space_group": "P6_3/mcm", "share_of_atoms": 0.333, "formation_energy_eV_per_atom": -0.832, "structure_is_from": "the Materials Project"}, {"formula": "LaZn2", "space_group": "Imma", "share_of_atoms": 0.25, "formation_energy_eV_per_atom": -0.4, "structure_is_from": "the Materials Project"}], "energy_above_that_mixture_meV_per_atom": 53}, "notes_on_the_results": {"notes": ["No lower state came from starting with parallel or opposed spins."]}, "run_times": {"relaxation_and_ground_state": ["The learned potential PET-MAD, first guess at the structure, which DFT may not use (8 atoms): 9 s on 4 vCPUs (AMD EPYC).", "r²SCAN single point, 11 runs (8 atoms): from 10 s (256 k-points, light settings) to 36 s (242 k-points, spin-polarised, light settings) on 4 vCPUs (AMD EPYC), summing to 4.2 min.", "r²SCAN single point, 6 runs (16 atoms, spin-polarised, light settings): from 9 s (121 k-points) to 23 s (128 k-points) on 16 vCPUs (AMD EPYC), summing to 88 s.", "r²SCAN relaxation (8 atoms, 196 k-points, 5 steps): 9 s on 16 vCPUs (AMD EPYC).", "r²SCAN single point with band energies (8 atoms, 242 k-points, bands at 98 k-points): 10 s on 16 vCPUs (AMD EPYC).", "r²SCAN single point with density of states (8 atoms, 108 k-points, 864-point k-mesh for the density of states): 23 s on 4 vCPUs (AMD EPYC).", "r²SCAN+SOC single point with density of states (8 atoms, 108 k-points, 864-point k-mesh for the density of states): 24 s on 16 vCPUs (AMD EPYC).", "Together these used 54 vCPU-minutes."]}}